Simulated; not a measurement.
{"property": "capture of carriers at a defect's level", "host": "silicon", "formula": "Si", "space_group": "Fd-3m", "defect": "As on a site of Si next to As on a site of Si", "symbol": "As_Si–As_Si", "level": "(+1/0)", "series": ["Capture at the levels of As_Si–As_Si in silicon", "Capture at the (+1/0) level of As_Si in silicon, alone and with a neighbouring defect"], "method": "Every value is calculated by DFT, and not measured, in our plane-wave PAW DFT code. Each is under its method's name: the screened hybrid HSE06; DD-r²SCAN, which is r²SCAN with a share of 1/ε∞ = 0.089 of unscreened exact exchange; the middle-range hybrid HISS; or plain r²SCAN, whose gap is too narrow. The cell has 216 sites, on r²SCAN's lattice, with a shifted 2×2×2 k-mesh and smooth cutoffs centred on 300 eV (HSE06 and HISS) and 390 eV (DD-r²SCAN and r²SCAN). Each charge's start came from a search of many sites, shapes and spins in r²SCAN and HSE06, on an earlier build. HSE06 relaxed those starts. To find two states that a downhill path joins, one charge's structure is then given the other charge and relaxed. Each method relaxed both states at those spins, and followed each along the line through the minima, with closed shells kept unpolarised. Lower electronic states were searched for at both minima's structures, and not at the other points. The points take a looser SCF tolerance than the default, which moved a test's energy by under 0.2 meV. Where the carrier leaves its orbital on the defect, the difference of the two curves is extended as a straight line. Levels have Kumagai and Oba's correction (Phys. Rev. B 89, 195205), and count from that method's own band edges. Cross-sections follow Alkauskas, Yan and Van de Walle (Phys. Rev. B 90, 075202), on each method's anharmonic curves. All take HSE06's electron–phonon coupling with the bands within 26 meV of the edge, uncorrected for the cell's charge, and a point charge's Sommerfeld factor at HSE06's harmonic mean mass. That analysis is by our own code. There is no spin–orbit coupling, dispersion term, vibrational entropy or narrowing of the gap by vibrations.", "lab_check": {"result": "This kind missed most of the marks that were set before it was compared with measurements. Only its levels passed. The figures are HSE06's, mostly for Si, Ge and GaN, and no gate oxide or silicon nitride was checked.", "levels": "Passed in HSE06 and DD-r²SCAN, and missed in the other two. 55 of 57 were found, and missed by 0.13 eV on average (10% of the gap), and by up to 0.67. DD-r²SCAN's missed by 0.13, HISS's by 0.18 and r²SCAN's by 0.28. Differences within a host missed by 0.14 eV, which is 90% of their mean size, though those over 0.2 eV had the right sign in 93% of pairs. The only three in oxides (Ga₂O₃ and ZnO) were all about 0.4 eV too shallow (34 to 71% of their depth). HSE06's gaps of GaN and AlN are 8% too narrow, and the other hybrids' 5 to 16% too wide. Oxides' gaps may be further off.", "relaxation_energies": "Missed. 20 were too large by 0.17 eV on average (53% of the measured mean), as an offset and not a factor, and the other hybrids' were larger still. In GaN about 0.07 eV of that comes from how the measured ones are defined. Changes within a host were good to 28%, and those over 0.1 eV had the right sign in 96% of pairs. Ten phonon energies were 37% too low, largely as they leave out the ions beyond the cell.", "light": "Missed. All 16 energies were too low, by 0.45 eV on average (17%; DD-r²SCAN's missed by 12% and HISS's by 11%) and by up to 1.3 in ZnO, though changes over 0.2 eV within a host all had the right sign. Ten widths in GaN were within 11% on average, but their order was unreliable.", "cross_sections": "Missed badly. 30 of 44 got a value. The 16 that release under three times their relaxation energy were off by a median factor of 10, and by up to 10⁵. The other 14 were off by a median factor of about 6,000, and by up to 10¹⁰ or more, nearly all too low, as were all 7 at attractive centres.", "barriers": "Missed. The cross-sections' own had a value for only 11, which missed by 0.02 eV on average, or as much as their size. Of the 16 classical barriers on the curves, 8 were under 0.1 eV, and the rest were 0.12 to 2.3 eV. So a high barrier or a small cross-section here doesn't show that the real capture is slow."}, "known_error": "A random sample, of 69 levels of 25 defects, was repeated in HSE06 in a cell about twice as large, at one k-point. In gaps over 2 eV the levels moved by 0.3% of the gap on average, the relaxation energies by 1.5% of their mean and the barriers by 5% of theirs. In narrower gaps those were 1.3%, 7% and 27%, the last mostly in a few cases. Cross-sections typically moved under twofold, but at worst by over 10⁵ (in Ge). By the later, fuller set of those repeats, about one in nine distances between the minima, and one in seven Huang–Rhys factors, moved by 10% or more. Searching 26 crossings in all coordinates changed their barriers by about 20% of their mean, and lowered 5 by over 0.1 eV. In a small cell, VASP's HSE06 repeated 172 sums of the two relaxation energies to 0.3% of their mean in the wider gaps, and to 0.5% in the narrower. In one more it ended in another electronic state, and was 55% higher. A barrier that rests on an extended curve is rough. Searching 61 defects again, with three times the random moves, found a lower state at 7 of their 183 stable charges (4%).", "definitions": "Q is the mass-weighted distance along the straight line from the higher charge's minimum (x = 0) to the lower's (x = 1). A charge's relaxation energy is its energy at the other's structure above its own minimum. Its phonon energy is from the cell's curvature along Q about that minimum, and its Huang–Rhys factor counts the phonons in its relaxation. A barrier on the curves is the least classical energy at which the two states meet, with the carrier at its band's edge. Tunnelling or a crossing off the line can make a real activation energy far lower, and a repulsive centre's field adds to it. Marcus's is (released − λ)²/4λ, for the mean relaxation energy λ, where the two are within twofold. A capture is inverted if it releases more than the final charge's relaxation energy. Light's energies are vertical ones, between the level and that band's edge. They're given where they lie in the gap and both charges keep the carrier on the defect, and don't show that it glows. A width is at half height, for a Gaussian. It takes one vibration along the line for all those in the cell, and so is narrower than they would give wherever soft and stiff ones both take part. A cross-section is for direct capture by many phonons alone, into one final structure, and is the coefficient over √(3kT/m), with the density-of-states mass. It leaves out capture through excited or hydrogen-like states, other vibrations, Auger capture and light, so a real one can be far larger. The carrier is taken to be in its band, though many oxides trap holes by themselves. A host's atom between the sites, with an empty site beside it, has sometimes just swung aside by about 1 Å, with its bonds whole. A small v is a vacancy.", "notes_with_values_in_HSE06_unless_they_name_another_method": ["Some of these results are doubtful; see the notes after them."], "band_gap_eV": {"HSE06": 1.14, "DD-r²SCAN": 1.15, "HISS": 1.42, "r²SCAN": 0.77}, "level_above_valence_band_eV": {"HSE06": 0.85, "DD-r²SCAN": 0.87, "HISS": 1.09, "r²SCAN": 0.65}, "distance_between_the_minima_u½Å": {"HSE06": 8.19, "DD-r²SCAN": 7.67, "HISS": 7.69, "r²SCAN": 7.52}, "longest_move_of_an_atom_Å": {"HSE06": 0.88, "DD-r²SCAN": 0.83, "HISS": 0.84, "r²SCAN": 0.81}, "states": [{"charge": 1, "net_spin_μB": 1, "structure_in_HSE06": "One As lies on a 4-fold site of Si, with 3 Si at 2.39 Å and 1 As at 2.70 Å. One As lies on a 4-fold site of Si, with 3 Si at 2.39 Å and 1 As at 2.70 Å. Those two atoms are 2.70 Å apart.", "relaxation_energy_eV": {"HSE06": 0.77, "DD-r²SCAN": 0.73, "HISS": 0.79, "r²SCAN": 0.68}, "phonon_energy_meV": {"HSE06": 15, "DD-r²SCAN": 15, "HISS": 15, "r²SCAN": 14}, "Huang_Rhys_factor": {"HSE06": 53.0, "DD-r²SCAN": 50.0, "HISS": 52.0, "r²SCAN": 48.0}}, {"charge": 0, "net_spin_μB": 0, "structure_in_HSE06": "One As lies between the sites, with 3 Si at 2.35 Å. One As lies on a 4-fold site of Si, with 3 Si at 2.39 Å. A 4-fold site of Si is empty, 1.07 Å from the As and 2.25 Å from the As. Those two atoms are 3.32 Å apart.", "relaxation_energy_eV": {"HSE06": 0.13, "DD-r²SCAN": 0.08, "HISS": 0.14, "r²SCAN": 0.01}, "phonon_energy_meV": {"HSE06": 12, "DD-r²SCAN": 11, "HISS": 12, "r²SCAN": 9}, "Huang_Rhys_factor": {"HSE06": 11.0, "DD-r²SCAN": 7.2, "HISS": 12.0, "r²SCAN": 1.6}}], "electron_capture": {"reaction": "As_Si–As_Si(+1) + e⁻ → As_Si–As_Si(0)", "centre": "attractive", "energy_released_eV": {"HSE06": 0.29, "DD-r²SCAN": 0.28, "HISS": 0.33, "r²SCAN": 0.12}, "barrier_on_the_curves_eV": {"HSE06": "not found, as the level stops moving", "DD-r²SCAN": "not found, as the level stops moving", "HISS": "not found, as the level stops moving", "r²SCAN": "not found, as the level stops moving"}, "emitted_light_eV": {"HSE06": 0.16, "DD-r²SCAN": 0.21, "HISS": 0.18, "r²SCAN": 0.11}, "its_width_at_0_K_eV": {"HISS": 0.05}, "absorbed_light_that_frees_the_carrier_eV": {"HSE06": 1.06, "DD-r²SCAN": 1.01, "HISS": 1.12}, "no_cross_section": "The curves give none."}, "hole_capture": {"reaction": "As_Si–As_Si(0) + h⁺ → As_Si–As_Si(+1)", "centre": "neutral", "energy_released_eV": {"HSE06": 0.85, "DD-r²SCAN": 0.87, "HISS": 1.09, "r²SCAN": 0.65}, "barrier_rests_on_an_extended_curve_in": "HSE06 and DD-r²SCAN", "barrier_on_the_curves_eV": {"HSE06": 0.0, "DD-r²SCAN": 0.01, "HISS": 0.07, "r²SCAN": 0.0}, "emitted_light_eV": {"HSE06": 0.07, "DD-r²SCAN": 0.13, "HISS": 0.3}, "its_width_at_0_K_eV": {"HISS": 0.17}, "absorbed_light_that_frees_the_carrier_eV": {"HSE06": 0.98, "DD-r²SCAN": 0.94, "HISS": 1.24, "r²SCAN": 0.67}, "direct_multiphonon_cross_section_at_300_K_cm²": {"HSE06": 2.1e-15, "DD-r²SCAN": 1.1e-15, "HISS": 2.2e-16, "r²SCAN": 9.3e-16}, "its_range_among_the_hybrids_in_decades": 1.0, "in_HSE06": {"coupling_eV_per_u½Å": 0.0022, "coupling_taken_at": "As_Si–As_Si(+1)", "Sommerfeld_factor_at_300_K": 1.0, "coefficient_at_300_K_cm³_per_s": 3.2e-08, "cross_section_cm²": {"150 K": 3.6e-15, "450 K": 1.4e-15}, "its_activation_energy_near_300_K_eV": -0.03}}, "agreement_between_methods": {"the_level_lies": {"in the gap's upper half": "HSE06, DD-r²SCAN, HISS and r²SCAN"}, "the_electron's_capture_is": {"inverted": "HSE06, DD-r²SCAN, HISS and r²SCAN"}, "the_hole's_capture_is": {"inverted": "HSE06, DD-r²SCAN and HISS", "not inverted": "r²SCAN"}, "range_of_λ_among_the_hybrids_as_percent_of_its_mean": 15}, "atoms_in_HSE06": {"orbital_that_takes_the_carrier": "By Löwdin's projections at x = 0.5 and one k-point, which can make like atoms differ, it has 36% on As1 (mostly p) and 17% on As2 (mostly p), and 8% on the half of the atoms that is furthest from the defect.", "bonds_and_near_distances_that_change_most_Å_from_+1_to_0": ["As1–As2 2.702 → 3.320", "Si6–As1 2.387 → 2.347", "Si4–As1 2.387 → 2.347", "Si3–As1 2.387 → 2.347", "Si8–Si3 2.359 → 2.346", "Si7–Si3 2.359 → 2.346"], "columns": "atom | place at x = 0, in Å from the defect's middle | move to x = 1, in Å | moments at x = 0 and 1, in μB", "nearest_atoms": ["As1 | -0.78 -0.78 0.78 | -0.51 -0.51 0.51 | 0.22 0.00", "As2 | 0.78 0.78 -0.78 | -0.15 -0.15 0.15 | 0.22 0.00", "Si1 | -0.68 2.11 -2.11 | 0.07 -0.04 0.04 | 0.03 0.00", "Si2 | 2.11 2.11 0.68 | -0.04 -0.04 -0.07 | 0.03 0.00", "Si3 | 0.68 -2.11 2.11 | 0.06 0.00 0.00 | 0.03 0.00", "Si4 | -2.11 0.68 2.11 | 0.00 0.06 0.00 | 0.03 0.00", "Si5 | 2.11 -0.68 -2.11 | -0.04 0.07 0.04 | 0.03 0.00", "Si6 | -2.11 -2.11 -0.68 | 0.00 0.00 -0.06 | 0.03 0.00", "Si7 | 2.03 -0.67 3.40 | 0.03 0.02 -0.01 | 0.00 0.00", "Si8 | 2.03 -3.40 0.67 | 0.03 0.01 -0.02 | 0.00 0.00"]}, "curves_in_HSE06": {"columns": "x | Q in u½Å | the cell's energy in eV above its own minimum, of As_Si–As_Si(+1) | of As_Si–As_Si(0). Brackets mark a point that the curve leaves out, as one charge's electrons are changing their state there or before it, and a dash one that wasn't obtained.", "points": ["-0.97 | -7.96 | 2.650 | –", "-0.75 | -6.15 | 1.435 | (1.588)", "-0.52 | -4.28 | 0.631 | (0.805)", "-0.30 | -2.49 | 0.193 | 0.372", "0.00 | 0.00 | 0.000 | 0.134", "0.12 | 1.02 | 0.025 | 0.108", "0.25 | 2.05 | 0.089 | 0.103", "0.38 | 3.07 | 0.178 | 0.103", "0.50 | 4.09 | 0.279 | 0.095", "0.62 | 5.12 | 0.386 | 0.076", "0.75 | 6.14 | 0.499 | 0.046", "0.88 | 7.17 | 0.625 | 0.015", "1.00 | 8.19 | 0.775 | 0.000", "1.34 | 10.97 | (1.296) | 0.201", "1.56 | 12.77 | – | 0.643", "1.79 | 14.62 | – | 1.403", "2.04 | 16.68 | – | 2.570"]}, "host_crystal": {"primitive_cell_Å": ["0.0000 2.7221 -2.7221", "-2.7221 -2.7221 0.0000", "0.0000 2.7221 2.7221"], "supercell_matrix": [[-3, -6, -3], [-3, 0, 3], [-3, 0, -3]], "nearest_image_Å": 16.3, "means_over_directions_in_HSE06": {"optical_permittivity": 11.22, "static_permittivity": 11.2}, "masses_of_one_band_and_valley_in_HSE06": {"electron": {"density_of_states": 0.32, "harmonic_mean": 0.26}, "hole": {"density_of_states": 0.57, "harmonic_mean": 0.22}}}, "notes_on_the_results": {"notes_with_values_in_HSE06_unless_they_name_another_method": ["In As_Si–As_Si(0), As has left its site.", "In the search for starts this pair at +1 lay above its separated parts at every Fermi level, so there it isn't bound, and would last only while they can't move.", "In HSE06, DD-r²SCAN, HISS and r²SCAN the level stops moving along the line before it reaches the conduction band. An excited state, which an extended curve may follow, or other motions could still take it there, so this doesn't show that electrons are captured slowly.", "In HSE06, DD-r²SCAN, HISS and r²SCAN an atom moves by over 0.6 Å, so one straight vibration describes the change only roughly."]}, "run_times": ["HSE06 relaxation and search for lower electronic states in our DFT code, 3 runs (216 atoms): 30 to 40 s each on one H100.", "HSE06 in our DFT code: both charges' relaxations, the points of both curves, and the searches for lower electronic states (216 atoms): 365 s on one H100.", "HSE06 relaxation of the perfect supercell, and band edges in the primitive cell, in our DFT code (216 atoms): 23 s on one H200.", "HSE06 electron–phonon couplings with the band edges in our DFT code (216 atoms): 240 s on one H100.", "DD-r²SCAN in our DFT code: both charges' relaxations, the points of both curves, and the searches for lower electronic states (216 atoms): 663 s on one H100.", "DD-r²SCAN relaxation of the perfect supercell, and band edges in the primitive cell, in our DFT code (216 atoms): 20 s on one H200.", "HISS in our DFT code: both charges' relaxations, the points of both curves, and the searches for lower electronic states (216 atoms): 369 s on one H100.", "HISS relaxation of the perfect supercell, and band edges in the primitive cell, in our DFT code (216 atoms): 29 s on one H100.", "r²SCAN in our DFT code: both charges' relaxations, the points of both curves, and the searches for lower electronic states (216 atoms): 2,072 s on 32 vCPUs (AMD EPYC).", "r²SCAN relaxation of the perfect supercell, and band edges in the primitive cell, in our DFT code (216 atoms): 44 s on 32 vCPUs (AMD EPYC)."]}